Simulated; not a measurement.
{"formula": "Sc2Ni4AlGe3", "space_group": "P-4m2", "property": "plasma frequency and Fermi velocity", "method": {"name": "r²SCAN", "program": "The DFT code and BoltzTraP2 26.3.1", "known_error": "In our tests on 28 metals, its plasma frequencies missed the measured ones by 13% in the median and were mostly too high, most of all in the magnets Fe and FeSn, at 1.7 and 2.6 times the measured."}, "notes": ["BoltzTraP2 interpolated the bands from 1197 irreducible k-points. The sums over the Fermi surface are at 300 K, without spin–orbit coupling. The plasma frequency is Drude's, unscreened. All electrons are taken to have one mean free path λ, which isn't calculated. Correlations that make electrons heavier are left out.", "These are the figures of the magnetic order that is given, and can change much with that order."], "caution": "The crystal's structure or ground state is in some doubt; see the notes after the results.", "values": {"plasma_frequency_eV": 4.35, "rms_fermi_velocity_1e5_m_per_s": 4.61, "resistivity_times_mean_free_path_1e-16_ohm_m2": 12.6, "lowest_plasma_frequency_eV": 3.91, "highest_plasma_frequency_eV": 4.56, "resistivity_times_mean_free_path_along_best_axis_1e-16_ohm_m2": 11.2, "resistivity_times_mean_free_path_along_worst_axis_1e-16_ohm_m2": 16.6}, "structure": {"cell": {"a": 3.816, "c": 10.088}, "sites": [["Sc", "2g", 0, 0.5, 0.248], ["Ni", "1a", 0, 0, 0], ["Ni", "1b", 0.5, 0.5, 0], ["Ni", "2g", 0, 0.5, 0.6402], ["Al", "1c", 0.5, 0.5, 0.5], ["Ge", "1d", 0, 0, 0.5], ["Ge", "2g", 0, 0.5, 0.8636]], "relaxed_in": "r²SCAN", "starting_structure": "a calculated one from the Alexandria database"}, "ground_state": {"method": "r²SCAN", "program": "dft", "energy_above_hull_meV_per_atom": 76, "magnetic_order": "antiferromagnetic", "kind_of_order_is_decided_in_this_method": false}, "notes_on_the_results": {"notes": ["The plasma frequency is 4.56 eV in the ab plane and 3.91 along c, with a root mean square of 4.35. On their own k-mesh, these sums have 0.50 states per eV and atom at the Fermi level.", "The resistivity times λ is 11.2 × 10⁻¹⁶ Ω m² in the ab plane and 16.6 along c, with a harmonic mean of 12.6.", "The remaining notes are on the crystal's structure and ground state.", "The magnetic order is undecided, since the lowest states are too close to rank with confidence. DFT often gives a metal weak moments that the real one lacks, so this one's may not be real."]}, "run_times": {"this_property": ["r²SCAN single point with band energies, 13 runs (20 atoms, 324 k-points, spin-polarised): from 33 s (bands at 44 k-points) to 3.6 min (bands at 320 k-points) on 16 vCPUs, summing to 24 min.", "BoltzTraP2, band interpolation and Boltzmann transport, 5 runs (20 atoms, 30 bands): from 8 s (44 irreducible k-points) to 27 s (1,197 irreducible k-points) on 4 vCPUs (Intel Xeon), summing to 75 s.", "Together these used 6.4 vCPU-hours."]}}